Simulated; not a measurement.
{"material": "Fm-3m ThP(100) on P6/mmm LaZn₅(10-10)", "family": "joints between two conductors", "design": {"substrate": "LaZn5", "film": "ThP", "fit": 1}, "method": "One abrupt interface between two stoichiometric slabs in vacuum, at 0 K, with the film strained to the substrate. Indices are on the axes of each space group's standard setting. Each crystal was relaxed beforehand in r²SCAN+rVV10 in VASP. The learned potential PET-MAD ranked its faces and endings, and with D3 chose the arrangement, and but for magnetic metals and some other magnets set the film's thinning and inner displacements and each slab's far face, which DFT holds as they are. r²SCAN+rVV10 in our DFT code (PAW, 480 eV, dipole correction) relaxed up to 6 Å on each side of the interface, and the same atoms of each slab alone, for up to three pairs of endings. The values are those of the pair with the highest work of separation less the cost of its two cuts, which is the potential's less what the bare slabs gain in DFT.", "check_against_measurements": {"summary": "The works were compared with published values for 30 pairs. The 6 pairs of solid elements, whose values rest on estimated surface energies, were 0.27 J/m² off (root mean square), but the 24 of a metal on a carbide, nitride or boride, mostly measured as liquid drops and then raised by 28% (the median by which the solid metals' calculated surface energies exceed their liquids' measured surface tensions), were 1.3 J/m² too high on average, and their differences hardly beat predicting none (1.15 against 1.26 J/m²). The work functions of 41 faces, nearly all of elements, were 0.31 eV off, and 0.11 eV too low on average. Works between other compounds, and the distance, are unchecked. About a fifth of the library was added after this comparison: most of its magnets, ordered alloys and semimetals, every crystal of over 24 atoms, and those with Pr, Nd or a noble gas.", "properties": {"work of separation": {"bar": "missed, with an error in a change of 1.18 J/m², against a bar of 0.45 and 1.44 for predicting no change", "least_change_taken_as_resolved": "1.45 J/m²"}, "contact potential": {"bar": "missed, with an error in a change of 0.41 eV, against a bar of 0.30 and 0.82 for predicting no change", "least_change_taken_as_resolved": "0.45 eV"}}}, "warnings": ["Nothing tests how far the two crystals would react in time, or whether this interface could be grown. Other faces, endings or oxygen contents can give very different values."], "caution": "Some of these results are doubtful; see the notes after them.", "substrate": {"formula": "LaZn5", "space_group": "P6/mmm", "lattice_lengths_A": [5.41, 5.41, 4.183], "face": "(10-10)", "cells_in_the_ending": 1, "outer_planes_before_relaxing": "Zn, Zn₂ at 0.8 Å, Zn at 1.6 Å", "on_the_relaxed_bare_face": "each element's outermost atom lies at a depth of 0.0 Å for Zn and 3.0 Å for La", "bare_work_function_eV": 4.18}, "film": {"formula": "ThP", "space_group": "Fm-3m", "lattice_lengths_A": [5.854, 5.854, 5.854], "face": "(100)", "cells_in_the_ending": 1, "outer_planes_before_relaxing": "ThP, ThP at 2.9 Å", "on_the_relaxed_bare_face": "each element's outermost atom lies at a depth of 0.0 Å for P and 0.2 Å for Th", "note": "The lattice lengths are the unstrained crystal's, and the bare levels the strained film's.", "bare_work_function_eV": 2.91}, "fit": "4 cells of ThP(100) on 3 of LaZn₅(10-10), with [011] along [0001], in 67.9 Å² and 86 atoms; the film is strained by +1.0% and −2.0% in the plane and +0.3% along its normal", "values": {"work_of_separation_J_per_m2": 1.86, "shortest_distance_across_A": 2.34, "contact_potential_eV": -1.27}, "standard_errors": {"work_of_separation_J_per_m2": 0.03, "contact_potential_eV": 0.05, "shortest_distance_across_A": 0.04}, "definitions": {"work_of_separation_J_per_m2": "The energy to part the interface into two relaxed slabs, with the film still strained.", "shortest_distance_across_A": "The shortest distance between an atom of the substrate and one of the film.", "contact_potential_eV": "The film's work function less the substrate's, on the bare faces that join.", "standard_errors": "Rough allowances for tied endings, a field in a slab, charge in r²SCAN's bands or a semimetal's gap on the k-mesh. They aren't statistical, and leave out the method's own error."}, "search": ["the learned potential PET-MAD, with D3's dispersion, relaxed 30 placings of 3 pairs of endings, and has a work of separation of 1.86 J/m² for this one", "LaZn₅ ends, before relaxing and in one cell of its face, in Zn, Zn₂ at 0.8 Å, Zn at 1.6 Å", "ThP ends, before relaxing and in one cell of its face, in ThP, ThP at 2.9 Å"], "other_endings": ["in the same DFT with LaZn₅ ending in Zn, LaZn at 1.6 Å, which ranks 0.12 J/m² behind: contact potential −1.18 eV and work of separation 1.92 J/m², with a bare work function of 4.08 eV for LaZn₅ and P–Zn nearest across (its joined cell's furthest atom, of Zn, moved 0.33 Å)", "in the same DFT with LaZn₅ ending in LaZn, Zn at 1.6 Å, Zn₂ at 2.3 Å, which ranks 0.36 J/m² behind: contact potential −0.21 eV and work of separation 1.55 J/m², with a bare work function of 3.12 eV for LaZn₅ and P–La nearest across (its joined cell's furthest atom, of Zn, moved 0.19 Å)", "another pair of endings ties with the first, in this ranking or in the potential's alone, so its values could have come first"], "bonding": "shortest distance across 2.34 Å (P–Zn, the film's atom first); contacts within 1.17 times their covalent radii and 0.7 Å of both atoms' shortest: P–Zn 5.9 per nm² at 2.34–2.44 Å, Th–Zn 17.7 per nm² at 3.22–3.82 Å", "structure": {"cell_A": [[4.183, 0.0, 0.0], [0.0, 16.229, 0.0], [0.0, 0.0, 38.4]], "symbols": "La Zn Zn Zn Zn Zn La Zn Zn Zn Zn Zn La Zn Zn Zn Zn Zn La Zn Zn Zn Zn Zn La Zn Zn Zn Zn Zn La Zn Zn Zn Zn Zn La Zn Zn Zn Zn Zn La Zn Zn Zn Zn Zn La Zn Zn Zn Zn Zn Th P Th P Th P Th P Th P Th P Th P Th P Th P Th P Th P Th P Th P Th P Th P Th P", "substrate_atoms": 54, "positions_from_the_learned_potential_A": [[4.18, 2.71, 7.52], [2.09, 5.41, 7.61], [4.18, 0.0, 9.06], [2.09, 1.39, 9.83], [2.09, 4.02, 9.83], [4.18, 2.7, 10.62], [0.0, 5.41, 12.15], [2.09, 2.7, 12.16], [0.0, 2.7, 13.68], [2.09, 4.06, 14.46], [2.09, 1.35, 14.46], [4.18, 5.37, 15.24], [4.18, 2.64, 16.84], [2.09, 5.38, 16.75], [4.18, 0.0, 19.81], [2.09, 1.34, 18.92], [2.09, 4.01, 18.94], [4.18, 2.97, 19.87], [4.18, 8.12, 7.52], [2.09, 10.82, 7.61], [4.18, 5.41, 9.06], [2.09, 6.8, 9.83], [2.09, 9.43, 9.83], [4.18, 8.11, 10.62], [0.0, 10.82, 12.15], [2.09, 8.11, 12.16], [0.0, 8.11, 13.68], [2.09, 9.47, 14.46], [2.09, 6.76, 14.46], [0.0, 10.86, 15.23], [0.0, 8.11, 16.74], [2.09, 10.85, 16.76], [4.18, 5.43, 18.71], [2.09, 6.84, 18.87], [2.09, 9.39, 18.87], [4.18, 8.12, 19.83], [4.18, 13.52, 7.52], [2.09, 0.0, 7.61], [4.18, 10.82, 9.06], [2.09, 12.21, 9.83], [2.09, 14.84, 9.83], [4.18, 13.52, 10.62], [0.0, 0.0, 12.15], [2.09, 13.52, 12.16], [0.0, 13.52, 13.68], [2.09, 14.88, 14.46], [2.09, 12.17, 14.46], [4.18, 0.0, 15.2], [0.0, 13.6, 16.83], [2.09, 16.23, 16.74], [0.0, 10.81, 18.68], [2.09, 12.22, 18.94], [2.09, 14.89, 18.92], [4.18, 13.27, 19.87], [4.18, 12.15, 30.67], [2.09, 14.18, 30.88], [2.09, 14.18, 27.88], [4.18, 12.15, 27.89], [4.18, 12.15, 24.97], [2.09, 14.18, 24.95], [2.09, 14.23, 22.06], [4.18, 12.19, 22.06], [4.18, 8.09, 30.67], [2.09, 10.12, 30.88], [2.09, 10.13, 27.88], [4.18, 8.1, 27.89], [4.18, 8.1, 25.0], [2.09, 10.13, 24.9], [2.09, 10.15, 21.97], [4.18, 8.1, 22.15], [4.18, 4.04, 30.67], [2.09, 6.06, 30.88], [2.09, 6.07, 27.88], [4.18, 4.04, 27.89], [4.18, 4.04, 24.98], [2.09, 6.07, 24.9], [2.08, 6.04, 21.97], [4.18, 4.01, 22.07], [4.18, 16.21, 30.67], [2.09, 2.01, 30.88], [2.09, 2.01, 27.88], [4.18, 16.21, 27.89], [4.18, 16.21, 25.04], [2.09, 2.02, 24.95], [2.09, 1.97, 22.05], [4.18, 16.21, 22.22]], "relaxed_positions_A": [[4.18, 2.71, 7.52], [2.09, 5.41, 7.61], [4.18, 0.0, 9.06], [2.09, 1.39, 9.83], [2.09, 4.02, 9.83], [4.18, 2.7, 10.62], [0.0, 5.41, 12.15], [2.09, 2.7, 12.16], [0.0, 2.7, 13.68], [2.09, 4.06, 14.46], [2.09, 1.35, 14.46], [4.18, 5.34, 15.24], [4.18, 2.62, 16.88], [2.09, 5.38, 16.79], [4.18, -0.0, 19.93], [2.09, 1.33, 18.98], [2.09, 4.06, 19.03], [4.18, 3.02, 19.96], [4.18, 8.12, 7.52], [2.09, 10.82, 7.61], [4.18, 5.41, 9.06], [2.09, 6.8, 9.83], [2.09, 9.43, 9.83], [4.18, 8.11, 10.62], [0.0, 10.82, 12.15], [2.09, 8.11, 12.16], [0.0, 8.11, 13.68], [2.09, 9.47, 14.46], [2.09, 6.76, 14.46], [-0.0, 10.89, 15.24], [-0.0, 8.11, 16.71], [2.09, 10.84, 16.79], [4.18, 5.47, 18.87], [2.09, 6.86, 18.87], [2.09, 9.36, 18.87], [4.18, 8.11, 19.87], [4.18, 13.52, 7.52], [2.09, 0.0, 7.61], [4.18, 10.82, 9.06], [2.09, 12.21, 9.83], [2.09, 14.84, 9.83], [4.18, 13.52, 10.62], [0.0, 0.0, 12.15], [2.09, 13.52, 12.16], [0.0, 13.52, 13.68], [2.09, 14.88, 14.46], [2.09, 12.17, 14.46], [4.18, -0.0, 15.21], [-0.0, 13.6, 16.88], [2.09, 16.23, 16.79], [-0.0, 10.75, 18.86], [2.09, 12.17, 19.03], [2.09, 14.89, 18.98], [4.18, 13.2, 19.96], [4.19, 12.16, 30.77], [2.1, 14.19, 30.97], [2.09, 14.19, 27.98], [4.18, 12.16, 27.99], [4.18, 12.16, 25.09], [2.09, 14.18, 25.03], [2.09, 14.24, 22.13], [4.18, 12.2, 22.19], [4.19, 8.1, 30.77], [2.1, 10.13, 30.97], [2.09, 10.13, 27.98], [4.18, 8.1, 27.99], [4.18, 8.1, 25.09], [2.09, 10.13, 24.96], [2.09, 10.17, 22.0], [4.18, 8.11, 22.21], [4.19, 4.04, 30.77], [2.1, 6.07, 30.97], [2.09, 6.08, 27.98], [4.18, 4.05, 27.99], [4.18, 4.05, 25.09], [2.09, 6.08, 24.96], [2.09, 6.04, 22.0], [4.18, 4.01, 22.19], [4.19, 16.21, 30.77], [2.1, 2.01, 30.97], [2.09, 2.02, 27.98], [4.18, 16.22, 27.99], [4.18, 16.22, 25.15], [2.09, 2.03, 25.03], [2.09, 1.97, 22.13], [4.18, 16.22, 22.34]], "largest_force_eV_per_A": 0.069}, "notes_on_the_results": {"warnings": ["The joined cell has rearranged, moving an atom of Zn in LaZn₅ by 1.6 Å, and another search could end elsewhere."]}, "run_times": ["structure search with the learned potential PET-MAD and D3 (86 atoms): 128 s on 16 vCPUs (AMD EPYC).", "r²SCAN+rVV10 relaxation of a slab in our DFT code, 7 runs (32 to 86 atoms): 34 to 228 s each on 16 vCPUs (AMD EPYC).", "r²SCAN+rVV10 single point of a slab in our DFT code, 7 runs (32 to 86 atoms): 16 to 183 s each on 16 vCPUs (AMD EPYC)."]}